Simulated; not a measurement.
{"formula": "CsGa(SeO3)2", "space_group": "C2/m", "property": "lattice thermal conductivity", "of": {"temperature_K": 300}, "method": {"name": "the phonons' Boltzmann equation by relaxation times, with three-phonon and isotope scattering, and wave-like tunnelling between branches, on forces from r²SCAN", "program": "The DFT code and phono3py 4.13, with our own scripts for the force constants", "known_error": "In our tests near 300 K, some in PBEsol, crystals that were too anharmonic for this method or had imaginary modes came out at 0.3 to 4 times the measured value."}, "notes": ["An element's sites are numbered in the order in which the structure lists them.", "Wavevectors q are in the reciprocal axes of the conventional cell.", "The remaining notes are on the crystal's structure and ground state.", "The gap in r²SCAN is typically 20 to 30% too narrow, by our tests."], "caution": "Some of these results are doubtful; see the notes after them.", "values": {"conductivity_W_per_m_K": null}, "structure": {"cell": {"a": 13.901, "b": 5.495, "c": 18.398, "beta": 107.7}, "sites": [["Cs", "2a", 0, 0, 0], ["Cs", "2d", 0, 0.5, 0.5], ["Cs", "4i", 0.0495, 0, 0.7073], ["Ga", "4i", 0.299, 0, 0.6347], ["Ga", "4i", 0.3433, 0, 0.1279], ["Se", "4i", 0.2061, 0, 0.4543], ["Se", "4i", 0.2359, 0, 0.9445], ["Se", "4i", 0.2418, 0, 0.2666], ["Se", "4i", 0.4454, 0, 0.8196], ["O", "4i", 0.1799, 0, 0.5396], ["O", "4i", 0.346, 0, 0.018], ["O", "4i", 0.3449, 0, 0.2355], ["O", "4i", 0.4207, 0, 0.7229], ["O", "8j", 0.0344, 0.2763, 0.8479], ["O", "8j", 0.1332, 0.242, 0.4109], ["O", "8j", 0.2258, 0.2595, 0.6721], ["O", "8j", 0.2429, 0.26, 0.1076]], "relaxed_in": "r²SCAN", "starting_structure": "a measured one from the Crystallography Open Database"}, "ground_state": {"method": "r²SCAN", "program": "dft", "energy_above_hull_meV_per_atom": 0, "magnetic_order": "none"}, "notes_on_the_results": {"notes": ["The conductivity isn't settled, since the fitted force constants give imaginary phonons, among them one of 18i cm⁻¹ at q = (0, 0, 1/2) (in the Brillouin zone of C2/m), with 57% of its kinetic energy on O (27% on O8 and 12% on O2), 22% on Se and 11% on Cs, so the crystal may be unstable at 0 K in this method, though the error from the fit or the k-points can be as large in a soft mode.", "With the imaginary modes simply left out, phono3py gives 0.92 W/(m K) at 300 K, as a mean over directions, with principal values from 0.44 to 1.5. That is by relaxation times and tunnelling, and without four-phonon scattering. It may be far off, and counts as no value. In our test in DFT, five real crystals with modes of up to 110i cm⁻¹ came out at 0.3 to 1.9 times their measured conductivities.", "Its harmonic spectrum, by frozen waves, leaves it unsettled whether any mode is imaginary. The lowest came out at 7i cm⁻¹ at q = (0, 0, 1/2)."]}, "run_times": {"this_property": ["Drawing of randomly displaced supercells: 5 s on 4 vCPUs (Intel Xeon).", "r²SCAN single point, 74 runs: from 14 s (200 atoms, 1 k-point) to 1.7 min (200 atoms, 2 k-points) on 16 vCPUs, summing to 55 min.", "r²SCAN DFPT permittivity and Born charges with their ground state (40 atoms, 15 k-points, further k-points of its own for the field's response): 30 s on 16 vCPUs (AMD EPYC).", "phono3py, harmonic phonons, after a fit of force constants to given forces (40 atoms, 126 q-points): 12 min on 16 vCPUs (AMD EPYC).", "phono3py, phonon Boltzmann transport by relaxation times with three-phonon scattering, after a fit of force constants to given forces (40 atoms, 126 q-points): 18 min on 16 vCPUs (AMD EPYC).", "Together these used 23 vCPU-hours."]}}